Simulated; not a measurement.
{"formula": "Mg3AgAu", "space_group": "C2/m", "property": "Mössbauer parameters", "of": {"nucleus": "197Au"}, "method": {"name": "r²SCAN", "program": "dft", "known_error": "Those of linear gold(I) were 11 to 38% too small, and those of square-planar gold(III) up to 1.9 mm/s off, most of all where the measured one is near zero."}, "notes": ["Spin–orbit coupling is left out, which can move the gradients at and beside Au. In our tests it moved some heavy elements' by next to nothing, and Bi's in Bi₂Se₃ by over half.", "The line was fitted to shifts from −1.47 to +2.45 mm/s, so one outside that range may be further off."], "values": {"sites": {"Au": {"isomer_shift_mm_per_s": null, "quadrupole_splitting_mm_per_s": 0.23, "Vzz_1e21_V_per_m2": 2.13, "asymmetry": 0.41, "Vzz_axis": "along b"}}}, "structure": {"cell": {"a": 16.733, "b": 3.369, "c": 6.729, "beta": 101.7}, "sites": [["Mg", "4i", 0.0001, 0, 0.2692], ["Mg", "4i", 0.1882, 0, 0.8476], ["Mg", "4i", 0.1908, 0, 0.342], ["Ag", "4i", 0.4068, 0, 0.9516], ["Au", "4i", 0.3935, 0, 0.4489]], "relaxed_in": "r²SCAN", "starting_structure": "a calculated one from the Alexandria database"}, "ground_state": {"method": "r²SCAN", "program": "dft", "energy_above_hull_meV_per_atom": 45, "magnetic_order": "none"}, "notes_on_the_results": {"notes": ["The parameters are for atoms at rest. Velocities are for the γ ray of 77.3 keV. The splitting has the sign of eQVzz, for the ground level's tabulated quadrupole moment Q of +547 mb (Stone, IAEA, INDC(NDS)-0833, 2021).", "At Au the isomer shift comes out as +4.51 mm/s.", "At Au, a coarser mesh of k-points changes the quadrupole splitting by 0.03 mm/s.", "By Löwdin's projections in the DFT code, Au's d orbitals hold 9.83 electrons, and dxy + dx²−y² − (dxz + dyz)/2 − dz² is 0.00, with z along the axis of Vzz. These counts move charge from anions to cations, so they compare only between sites with like neighbours, and to about 0.03 electron. A positive imbalance makes Vzz more positive, but uneven p orbitals, which aren't counted, often outweigh it.", "The isomer shift is against a source in Pt, from the density at the nucleus by a straight line that is fitted to the measured shifts of 12 sites. It misses those by nearly a fifth of their range, so the shift isn't given as a value."]}, "run_times": {"this_property": ["r²SCAN single point with electric field gradients (10 atoms, 2,304 k-points): 46 s on 16 vCPUs (Intel Xeon).", "r²SCAN single point with electric field gradients on a coarser k-mesh as a check (10 atoms, 1,152 k-points): 1.7 min on 4 vCPUs (Intel Xeon).", "r²SCAN single point (10 atoms, 540 k-points): 18 s on 16 vCPUs (AMD EPYC).", "Together these used 24 vCPU-minutes."]}}